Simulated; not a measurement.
{"material": "amorphous Al₅₈Sc₄₂ oxide", "family": "amorphous high-κ oxides", "design": {"base": "Al", "second": "Sc", "second_percent": 42, "third": null, "third_percent": 0, "fourth": null, "fourth_percent": 0, "nitrogen": 0}, "nominal_atomic_percent": {"Al": 23.2, "O": 60.0, "Sc": 16.8}, "method": "One cell of this glass, which learned potentials quenched from the melt and DFT then relaxed. One cell's values scatter about the glass's. Springs kept the hot anions from pairing. So fast a quench leaves more disorder than a real glass has, and the composition may really crystallise or unmix. VASP then calculated the cells in r²SCAN+rVV10 at one k-point, without spin. A cell counts as relaxed if no force is over 0.15 eV/Å. A learned potential proposes how the ions follow a strain or a field, and directions in which it slides are pinned. That can leave one cell's modulus a fifth too high. The moduli are Voigt's averages, an upper bound. Neighbours are counted within 1.32 times the cation's usual distance to its three nearest anions, and their means are over the cations. The mean bond length averages each kind of bond's median. The formation energy is from the elements' crystals and molecules, whose runs had their own cutoff and k-meshes, with no correction. The electrons' responses are plain r²SCAN's. The spectrum is of independent electrons on a finer mesh, with the empty bands raised by HSE06's shift. Tauc's line is fitted where α is 30,000 to 200,000 per cm, and no gap is given where it ends well below the cells' lowest transitions. The index is at 633 nm, from ε∞ in a finite field, with that spectrum's dispersion.", "check_against_measurements": {"summary": "Against measurements on dense films and bulk glasses of oxides and oxynitrides, this method's mean error, and its root-mean-square error in a change, were: density 1% low and 5% (45 cases); Young's modulus 18% low and 21% (29 cases); index 1% high and 3% (34 cases); dielectric constant κ 3% low and 37% (76 cases); Tauc gap 13% low and 23% (31 cases, and 1 with no value). Over amorphous materials of all sorts, they were 1% high and 2% for 50 bond lengths, and 1% high and 13% for 53 coordination numbers. No formation energy or thermal conductivity was compared.", "properties": {"density": {"bar": "met", "least_change_taken_as_resolved": "12%"}, "Young's modulus": {"bar": "missed, with an error in a change of 21% (23% among films), against a bar of 11% and 64% for predicting no change", "least_change_taken_as_resolved": "26%"}, "refractive index": {"bar": "missed, with an error in a change of 4.1% among films, against a bar of 3.5% and 19% for predicting no change", "least_change_taken_as_resolved": "7%"}, "dielectric constant κ": {"bar": "missed, with an error in a change of 37% (45% among films), against a bar of 15% and 90% for predicting no change", "least_change_taken_as_resolved": "57%"}, "Tauc gap": {"bar": "missed, with an error in a change of 23%, against a bar of 9% and 39% for predicting no change", "least_change_taken_as_resolved": "26%"}, "mean bond length": {"bar": "missed, with an error in a change of 2.7% among films, against a bar of 2% and 22% for predicting no change", "least_change_taken_as_resolved": "4%"}, "mean coordination number": {"bar": "missed, with an error in a change of 13% (15% among films), against a bar of 10% and 69% for predicting no change", "least_change_taken_as_resolved": "17%"}}}, "atoms_in_the_cell": {"Al": 23, "O": 60, "Sc": 17}, "density_g_per_cm3": 3.493, "youngs_modulus_gpa": 149.65, "mean_coordination": 5.2, "mean_bond_length_angstrom": 1.96, "formation_energy_ev_per_atom": -3.475, "bulk_modulus_gpa": 117.142, "shear_modulus_gpa": 58.135, "failures": [], "structure_from_the_learned_potential": {"cubic_cell_side_angstrom": 10.375, "positions_angstrom": {"Al": [[10.183, 5.087, 6.716], [2.92, 9.631, 5.328], [7.816, 2.957, 9.396], [5.986, 4.367, 4.207], [2.469, 5.636, 8.035], [2.168, 8.658, 10.031], [9.683, 7.676, 0.276], [0.457, 7.637, 7.869], [7.179, 3.821, 6.664], [5.818, 7.365, 9.716], [5.944, 9.454, 4.72], [10.02, 2.278, 6.603], [6.886, 0.914, 7.26], [8.278, 5.701, 8.722], [10.165, 7.012, 4.675], [9.224, 2.083, 1.788], [2.502, 3.093, 1.508], [4.309, 8.837, 7.628], [1.629, 0.608, 1.053], [5.986, 2.432, 1.634], [3.442, 5.373, 0.499], [9.178, 3.935, 4.007], [7.639, 7.057, 3.829]], "O": [[5.187, 7.357, 8.042], [7.058, 7.812, 2.304], [3.012, 5.501, 6.392], [3.671, 4.998, 9.109], [9.034, 5.76, 4.203], [6.217, 7.681, 4.866], [2.627, 0.332, 6.676], [10.365, 3.77, 5.549], [1.666, 4.596, 0.447], [7.266, 0.083, 5.474], [8.493, 5.266, 7.036], [1.038, 7.75, 0.76], [7.299, 6.48, 9.923], [6.198, 10.204, 3.144], [0.194, 0.898, 2.003], [5.409, 10.206, 7.447], [2.775, 9.575, 1.213], [5.702, 2.806, 3.331], [5.96, 4.917, 5.936], [0.91, 4.76, 8.047], [8.428, 2.565, 7.334], [3.603, 8.247, 6.132], [9.36, 6.458, 1.465], [7.562, 1.462, 1.937], [1.791, 9.744, 4.006], [4.105, 3.739, 1.02], [6.71, 4.176, 8.416], [6.064, 2.272, 6.358], [7.629, 3.574, 4.805], [0.32, 6.745, 6.336], [9.603, 7.018, 8.962], [0.158, 9.28, 7.549], [1.087, 10.12, 9.856], [4.08, 8.432, 3.178], [3.45, 9.491, 9.04], [2.654, 1.502, 2.414], [2.023, 7.307, 8.653], [8.953, 8.254, 4.581], [9.339, 2.139, 3.68], [6.694, 3.545, 0.473], [4.383, 5.349, 4.057], [8.893, 9.247, 0.316], [4.869, 6.509, 0.54], [2.891, 6.289, 1.932], [6.733, 5.509, 3.029], [1.865, 2.105, 0.089], [5.033, 1.087, 1.021], [3.924, 2.001, 8.454], [8.967, 4.394, 9.701], [6.624, 1.613, 9.032], [0.552, 2.009, 8.08], [9.268, 3.956, 2.102], [1.57, 3.819, 2.938], [8.227, 10.247, 7.782], [2.806, 2.671, 5.157], [10.289, 0.892, 5.596], [4.424, 0.119, 4.828], [1.163, 6.701, 3.704], [9.217, 1.987, 10.252], [5.993, 9.05, 10.263]], "Sc": [[2.176, 8.109, 2.61], [4.131, 1.698, 6.263], [0.746, 5.532, 1.985], [4.98, 6.769, 2.586], [9.186, 9.703, 6.081], [7.18, 9.569, 1.44], [4.155, 0.091, 2.637], [5.137, 0.354, 9.532], [0.437, 3.44, 9.591], [1.023, 1.422, 3.876], [9.521, 0.123, 9.229], [7.81, 5.251, 1.217], [4.799, 6.468, 6.024], [7.292, 1.611, 4.062], [2.178, 0.916, 8.486], [5.027, 3.509, 9.328], [2.613, 4.518, 4.614]]}}, "structure_relaxed_by_dft": {"cubic_cell_side_angstrom": 10.368, "positions_angstrom": {"Al": [[10.184, 5.084, 6.705], [2.909, 9.634, 5.326], [7.812, 2.956, 9.387], [5.979, 4.368, 4.212], [2.468, 5.628, 8.031], [2.168, 8.646, 10.032], [9.672, 7.672, 0.282], [0.456, 7.641, 7.861], [7.176, 3.827, 6.661], [5.822, 7.356, 9.711], [5.945, 9.458, 4.722], [10.007, 2.268, 6.609], [6.885, 0.925, 7.258], [8.277, 5.7, 8.715], [10.171, 7.017, 4.665], [9.204, 2.077, 1.786], [2.5, 3.079, 1.514], [4.314, 8.83, 7.622], [1.623, 0.597, 1.058], [5.932, 2.471, 1.63], [3.456, 5.353, 0.504], [9.172, 3.93, 4.007], [7.647, 7.056, 3.815]], "O": [[5.188, 7.353, 8.042], [7.046, 7.807, 2.289], [3.008, 5.507, 6.38], [3.663, 4.975, 9.105], [9.045, 5.756, 4.202], [6.228, 7.69, 4.859], [2.618, 0.34, 6.666], [10.353, 3.756, 5.55], [1.682, 4.575, 0.454], [7.263, 0.108, 5.472], [8.493, 5.256, 7.031], [1.037, 7.746, 0.77], [7.308, 6.484, 9.919], [6.203, 10.206, 3.146], [0.184, 0.898, 2.0], [5.406, 10.202, 7.435], [2.781, 9.57, 1.208], [5.673, 2.811, 3.338], [5.955, 4.922, 5.935], [0.914, 4.74, 8.038], [8.414, 2.558, 7.34], [3.61, 8.255, 6.122], [9.358, 6.454, 1.474], [7.531, 1.484, 1.925], [1.787, 9.725, 3.996], [4.121, 3.712, 1.036], [6.711, 4.182, 8.416], [6.051, 2.284, 6.376], [7.618, 3.572, 4.8], [0.316, 6.746, 6.331], [9.607, 7.013, 8.961], [0.161, 9.287, 7.55], [1.077, 10.101, 9.863], [4.094, 8.434, 3.153], [3.442, 9.48, 9.028], [2.643, 1.492, 2.422], [2.02, 7.298, 8.65], [8.959, 8.262, 4.55], [9.321, 2.129, 3.682], [6.691, 3.552, 0.469], [4.389, 5.363, 4.047], [8.888, 9.245, 0.317], [4.879, 6.485, 0.535], [2.896, 6.269, 1.933], [6.745, 5.501, 3.033], [1.87, 2.091, 0.096], [5.023, 1.095, 1.015], [3.917, 1.988, 8.451], [8.967, 4.392, 9.693], [6.616, 1.612, 9.033], [0.523, 1.976, 8.098], [9.248, 3.942, 2.099], [1.552, 3.802, 2.934], [8.22, 10.241, 7.775], [2.811, 2.681, 5.139], [10.289, 0.89, 5.601], [4.417, 0.118, 4.821], [1.182, 6.673, 3.708], [9.202, 1.99, 10.255], [5.975, 9.039, 10.269]], "Sc": [[2.186, 8.104, 2.61], [4.126, 1.704, 6.267], [0.754, 5.537, 1.978], [4.998, 6.772, 2.575], [9.178, 9.698, 6.079], [7.18, 9.573, 1.434], [4.16, 0.096, 2.633], [5.126, 0.353, 9.528], [0.438, 3.428, 9.59], [1.004, 1.423, 3.869], [9.519, 0.138, 9.219], [7.806, 5.242, 1.214], [4.791, 6.473, 6.007], [7.279, 1.613, 4.039], [2.173, 0.896, 8.482], [5.034, 3.494, 9.314], [2.612, 4.529, 4.59]]}}, "run_times": ["melt and quench on the learned potential PET-MAD-S 1.6 (with VASP's single points, to correct its pressure), 6 runs (100 atoms): 6,770 to 10,645 s each on 4 vCPUs (AMD EPYC, Intel Xeon).", "r²SCAN+rVV10 relaxation in VASP, 6 runs (100 atoms): 331 to 3,418 s each on 16 vCPUs (AMD EPYC, Intel Xeon).", "r²SCAN response to a field in VASP, 4 runs (100 atoms): 546 to 1,874 s each on 16 vCPUs (AMD EPYC, Intel Xeon).", "r²SCAN+rVV10 force constants in VASP, 4 runs (100 atoms): 447 to 1,649 s each on 16 vCPUs (AMD EPYC, Intel Xeon).", "r²SCAN+rVV10 elastic constants in VASP, 6 runs (100 atoms): 701 to 1,746 s each on 16 vCPUs (AMD EPYC).", "HSE06 levels in VASP, 4 runs (100 atoms): 150 to 205 s each on 16 vCPUs (AMD EPYC, Intel Xeon).", "r²SCAN optical spectrum in VASP, 4 runs (100 atoms): 664 to 1,206 s each on 16 vCPUs (AMD EPYC)."]}